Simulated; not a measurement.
{"formula": "Ti4CoSi", "space_group": "P4/mcc", "property": "electric field gradients and quadrupole couplings", "method": {"name": "r²SCAN", "program": "dft", "known_error": "In our tests on 74 crystals, none a known magnet or with a U, 83 quadrupole couplings lay typically 10% from the measured ones, but small ones can be far off, and in four salts with nearly degenerate d orbitals Fe's Mössbauer splittings were mostly 1.6 to 3 times too large."}, "notes": ["The gradients are for atoms at rest. Vzz is the tensor's principal value of largest size. A coupling is the size of eQVzz/h, for the isotope's tabulated quadrupole moment Q (Stone, IAEA, INDC(NDS)-0833, 2021).", "The gradients are those of the magnetic state, whose order, uneven filling of the orbitals or slight distortion can give a site a gradient or an asymmetry that the structure's symmetry forbids. Where it makes a site's atoms differ, the largest is given. An NQR line leaves out the hyperfine field of that order, which would split it.", "The remaining notes are on the crystal's structure and ground state.", "r²SCAN puts the magnetic metals Cr, Fe and Co too low in energy beside many of their compounds, so one that has been made can seem unstable, most of all where that element is among its competing phases."], "caution": "Some of these results are doubtful; see the notes after them.", "values": {"sites": {"Ti": {"Vzz_1e21_V_per_m2": 2.37, "asymmetry": 0.46, "isotope": "49Ti", "quadrupole_coupling_size_MHz": 14.2, "highest_NQR_line_MHz": 2.97}, "Co": {"Vzz_1e21_V_per_m2": -4.94, "asymmetry": 0.0, "Vzz_axis": "along c (towards a neighbouring Co)", "isotope": "59Co", "quadrupole_coupling_size_MHz": 50.1, "highest_NQR_line_MHz": 10.7}, "Si": {"Vzz_1e21_V_per_m2": 3.9, "asymmetry": 0.0}}}, "structure": {"cell": {"a": 6.035, "c": 4.982}, "sites": [["Ti", "8m", 0.153, 0.33, 0], ["Co", "2a", 0, 0, 0.25], ["Si", "2c", 0.5, 0.5, 0.25]], "relaxed_in": "r²SCAN", "starting_structure": "a calculated one, made by putting other elements into a structure from the Materials Project or the Crystallography Open Database and relaxing it with the learned potential PET-OMat"}, "ground_state": {"method": "r²SCAN", "program": "dft", "energy_above_hull_meV_per_atom": 91, "magnetic_order": "antiferromagnetic", "kind_of_order_is_decided_in_this_method": false}, "notes_on_the_results": {"notes": ["By Löwdin's projections, Co's d orbitals hold 7.92 electrons, and dxy + dx²−y² − (dxz + dyz)/2 − dz² is +0.04, with z along the axis of Vzz. These counts move charge from anions to cations, so they compare only between sites with like neighbours, and to about 0.03 electron. A positive imbalance makes Vzz more positive, but uneven p orbitals, which aren't counted, often outweigh it.", "At Ti and Si, a coarser mesh of k-points may change the gradient by up to a quarter, or by 0.04 × 10²¹ V/m² where it is small.", "The remaining notes are on the crystal's structure and ground state.", "The magnetic order is undecided, since the lowest states are too close to rank with confidence. DFT often gives a metal weak moments that the real one lacks, so this one's may not be real."]}, "run_times": {"this_property": ["r²SCAN single point with electric field gradients, 2 runs (24 atoms, spin-polarised): 46 s (250 k-points) and 79 s (512 k-points) on 16 vCPUs (AMD EPYC).", "r²SCAN single point (24 atoms, 224 k-points, spin-polarised): 50 s on 16 vCPUs (AMD EPYC).", "Together these used 47 vCPU-minutes."]}}